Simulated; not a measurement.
{"formula": "Nb2P4O15", "space_group": "P2_1", "property": "point defect", "of": {"defect": "O vacancy", "site": ["O", "2a", 0.4818, 0.7692, 0.7213]}, "method": {"name": "HSE06 supercell at one k-point, with the atoms held where r²SCAN left them after a search in PBEsol, and corrected for its size", "program": "VASP 6.6.1, with our DFT code for the band gap and the permittivities, and pydefect 0.10.1 for the correction", "known_error": "Seven anion vacancies' levels were 0.5 eV from measured ones on average."}, "notes": ["Only the nearest neighbours are listed, so longer bonds may be left out.", "In such a compound of Nb, HSE06's gap may be too wide as well as too narrow, and the levels' depths err with it.", "The remaining notes are on the crystal's structure and ground state.", "In a wide-gap oxide of Ti, V, Nb, Ta, Mo or W, the gap in r²SCAN is typically 0 to 15% below the measured edge of absorption, by our tests."], "caution": "Some of these results are doubtful; see the notes after them.", "values": {"host_band_gap_eV": 5.34, "stable_charges": [2, 1, 0], "further_charges_may_be_stable": true, "transition_levels": [{"charges": "+2/+1", "above_valence_band_eV": 3.38, "below_conduction_band_eV": 1.97}, {"charges": "+1/0", "above_valence_band_eV": 4.01, "below_conduction_band_eV": 1.33}]}, "structure": {"cell": {"a": 8.435, "b": 6.649, "c": 10.951, "beta": 105.79}, "sites": [["Nb", "2a", 0.1961, 0, 0.4017], ["Nb", "2a", 0.2158, 0.9766, 0.8975], ["P", "2a", 0.1732, 0.6731, 0.1432], ["P", "2a", 0.1901, 0.2971, 0.6577], ["P", "2a", 0.413, 0.6149, 0.6113], ["P", "2a", 0.4163, 0.3512, 0.1456], ["O", "2a", 0.0153, 0.5566, 0.094], ["O", "2a", 0.0355, 0.4152, 0.5983], ["O", "2a", 0.1606, 0.2149, 0.3159], ["O", "2a", 0.1707, 0.809, 0.7769], ["O", "2a", 0.1735, 0.809, 0.2534], ["O", "2a", 0.1993, 0.2271, 0.7909], ["O", "2a", 0.2193, 0.1273, 0.5739], ["O", "2a", 0.2218, 0.7826, 0.0376], ["O", "2a", 0.2815, 0.7108, 0.5113], ["O", "2a", 0.3089, 0.1986, 0.0661], ["O", "2a", 0.319, 0.5193, 0.1975], ["O", "2a", 0.3451, 0.4425, 0.6823], ["O", "2a", 0.4463, 0.0215, 0.4294], ["O", "2a", 0.464, 0.957, 0.9143], ["O", "2a", 0.4818, 0.7692, 0.7213]], "relaxed_in": "r²SCAN", "starting_structure": "a calculated one from the Materials Project"}, "ground_state": {"method": "r²SCAN", "program": "our DFT code", "energy_above_hull_meV_per_atom": 15, "magnetic_order": "none"}, "notes_on_the_results": {"notes": ["Charges from +2 to 0 were calculated, in a supercell of 84 atoms whose images lie 10.7 Å apart. There, at one mean-value k-point, away from Γ, VASP relaxed ten defect structures with PBEsol, and then, with r²SCAN, the best at each charge that the defect held. A relaxation stops, often at its first step in the second functional, once it is predicted to gain under 4 meV more in the first or 8 meV in the second, and that gain is counted. One that runs out of steps may have up to 50 meV left. The size correction (after Kumagai and Oba) uses a static permittivity of 6.6 to 8.3 by axis. Of three sites it is on the one that is lowest at a charge of +2, by 0.47 and 4.07 eV in PBEsol. Its other charges were started only there, and on another site its levels may differ. Of the 30 sites that O has, only three were calculated.", "VASP then ran HSE06 on three of the defect's structures and on the perfect cell, with the atoms held. Those are the states that were stable in r²SCAN or might become so, and the hybrid hasn't tested any other charge. The valence-band top is the perfect cell's highest level, moved by r²SCAN's step from its k-point to the true top, and the gap of 5.3 eV is HSE06's by our DFT code.", "As the Fermi level rises through the gap, the defect's charge goes from +2 to +1, then 0. (+2/+1) lies 3.38 eV above the valence-band top and 1.97 eV below the conduction-band bottom. (+1/0) lies 4.01 eV above the valence-band top and 1.33 eV below the conduction-band bottom. No negative state was found to be stable in the gap.", "Counting from the valence-band top, the study from r²SCAN's energies, in the same gap, has (+2/+1) at 3.15 eV; (+1/0) unsettled at 4.21 eV. That study's energy at a charge of +1 isn't plain r²SCAN's, whose self-interaction tends to spread a carrier. The trapped electron's energy is taken from its orbital, as calculated in the same structure without that carrier.", "At a charge of +2, one O atom nearby moves 1.7 Å, to lie between two empty sites, and then has 1 P at 1.58 Å and 1 Nb at 2.03 Å, while 2 other O atoms move 1.1 to 1.2 Å. At a charge of +1, with one unpaired electron and 95% of the atoms' spin on one Nb, one O atom nearby moves 1.7 Å, to lie between two empty sites, and then has 1 P at 1.58 Å and 1 Nb at 2.03 Å, while 2 other O atoms move 1.1 to 1.4 Å. At a charge of 0, its 2 nearest P (at first 1.57 Å away) move by 0.2 to 0.5 Å inwards.", "At a charge of +1, HSE06 leaves a force of 1.0 eV/Å, net of any in the perfect cell, on an atom, so that state might gain up to some tenths of an eV by relaxing. With self-interaction taken out, the study in r²SCAN traps an electron 2.19 eV from the conduction-band bottom, at a charge of +1. Methods can differ by half an eV or more on such a carrier, even on one structure.", "No run was made at a negative charge, since the search stops where PBEsol shows no level of the defect's own for more electrons, so such a state isn't ruled out.", "The remaining notes are on the crystal's structure and ground state.", "The crystal's relaxation began in space group P1 with 42 atoms in the primitive cell, and ended within 0.03 Å of the higher symmetry of space group P2_1."]}, "run_times": {"this_property": ["Our DFT code, r²SCAN single point, 2 runs (42 atoms): 22 s (18 k-points) and 73 s (72 k-points) on 16 vCPUs (Intel Xeon).", "Our DFT code, HSE06 single point with band energies (42 atoms, 12 k-points, bands at 1 k-point): 7.6 min on 16 vCPUs (Intel Xeon).", "Our DFT code, r²SCAN single point with band energies (42 atoms, 45 k-points, bands at 4 k-points): 46 s on 16 vCPUs (Intel Xeon).", "Our DFT code, r²SCAN DFPT Γ-point phonons, permittivity and Born charges with their ground state (42 atoms, 18 k-points, further k-points of its own for the field's response): 4.5 min on 16 vCPUs (AMD EPYC).", "pydefect, finite-size charge corrections, 16 runs: 1 to 6 s each on 4 vCPUs, summing to 45 s.", "Its runs, timed or not, include those on the perfect crystal, and the semilocal search for the defect's structures."]}}